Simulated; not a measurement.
{"formula": "BeAl2O4", "space_group": "Pnma", "property": "the elastic constants, and the bulk, shear and Young's moduli", "method": {"name": "small strains, starting from the crystal as relaxed in BLYP", "program": "our DFT code", "run_in": "BLYP", "as_run": ["Our DFT code strained the relaxed crystal, in BLYP."], "in_general": "The cell is strained slightly along each independent direction, its atoms are relaxed, and the elastic constants are read from the stresses, in the ground state's own method and magnetic order. The moduli are Hill's means for a dense polycrystal at 0 K. They say how a perfect crystal gives at first, and nothing of when it yields or breaks. Our DFT code, VASP or ABINIT gives the forces and stresses, and our own scripts fit the constants to them. Outside our DFT code they also relax the atoms, and they correct VASP's stress for its cutoff."}, "notes": ["Our DFT code strained the relaxed crystal, in BLYP."], "structure": {"cell": {"a": 9.563, "b": 5.562, "c": 4.483}, "sites": [["Be", "4c", 0.0926, 0.25, 0.434], ["Al", "4a", 0, 0, 0], ["Al", "4c", 0.2736, 0.25, 0.9945], ["O", "4c", 0.0906, 0.25, 0.7873], ["O", "4c", 0.4339, 0.25, 0.2411], ["O", "8d", 0.1624, 0.0166, 0.2589]], "relaxed_in": "BLYP", "starting_structure": "a measured one from the Crystallography Open Database"}, "values": {"bulk_modulus_in_GPa": 206, "shear_modulus_in_GPa": 141, "Young's_modulus_in_GPa": 344}, "notes_on_the_results": {"notes": ["Elastic constants in GPa (atoms relaxed under strains of about 1%, x along a and y in the plane of a and b): C₁₁ = 390, C₁₂ = 112, C₁₃ = 90.0, C₂₂ = 416, C₂₃ = 84.8, C₃₃ = 476, C₄₄ = 131, C₅₅ = 131, C₆₆ = 119.", "A polycrystal, by Hill's mean: bulk modulus 206 GPa, shear modulus 141 GPa, Young's modulus 344 GPa, Poisson's ratio 0.22."]}, "run_times": {"this_calculation": ["Our DFT code, BLYP relaxation in a fixed cell for the elastic constants, 7 runs (28 atoms, 80 k-points): from 6 s (2 steps) to 54 s (6 steps) on 16 vCPUs (Intel Xeon), summing to 3.5 min."]}}